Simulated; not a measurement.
{"material": "amorphous Al₂Hf₂O₇ on monolayer MoTe₂", "family": "amorphous insulators on monolayer channels", "design": {"channel": "MoTe2", "host": "Al", "guest": "Hf", "share": 0.5, "nitrogen": 0}, "what": "one periodic stack of amorphous Al₂Hf₂O₇ and monolayer MoTe₂, with two interfaces", "formula": "Al28Hf28Mo12H8O102Te24", "method": "A stack is periodic, with one perfect trigonal prismatic sheet of 12 formula units between the two faces of a film of the insulator. The film was melted and quenched alone by the learned potential PET-MAD, with every mass set to 25 u, and four hydrogens on each face, which extra anions balance (two H₂O in an oxide). Restraints kept it within 21 Å, the anions apart, and each hydrogen on an anion near its face. That potential, with D3's dispersion, laid the sheet on the film and set the stack's height. Then r²SCAN+rVV10 relaxed its atoms for up to about eight steps at Γ, and r²SCAN at one other k-point lined up the sheet and the film's middle by the potentials at their atoms. The insulator's edges are medians over 6 cells of the glass alone, which PET-MAD quenched and r²SCAN relaxed. They are from PBE0 with 1/ε∞ of exact exchange, in one snapshot of PET-MAD's zero-point and 300 K vibrations. The sheet is cut from the 2H crystal, as r²SCAN+rVV10 relaxes that. Its edges are the free sheet's in HSE06, each moved as spin–orbit coupling moves r²SCAN's. The code is our DFT code, but for the crystal, the spin–orbit shifts and the glass's ε∞, which are VASP's.", "check_against_measurements": {"summary": "This method failed its check, against 20 barriers for holes by photoemission on MoS₂ and WS₂ of one or more layers. A change of insulator was 1.31 eV off (root mean square), where 0.5 was allowed and predicting no change gives 1.28. The values were 1.0 eV off, and the worst, one each of TiO₂ and ZnO, 2.5 eV. Three changes of channel on silica were 0.95 eV off, against 0.57. Six conduction edges by internal photoemission were from 0.4 eV too low to 1.4 eV too high. These figures are from before hydrogen was tethered to the anions in the melt. The channel's gap, which the barrier for electrons subtracts, is unchecked, as are the density, the permittivity and the bonds.", "properties": {}}, "caveats": ["The barriers rest on the dipoles of the film's faces, which the potential and the assumed amount of hydrogen set, and the standard errors leave that out. The potential feels no long-range field, and nothing keeps a film unpolarised. So a stack's barriers are for the film's middle, between faces whose own can differ by 2 eV. An insulator that is grown on a sheet may meet it quite differently, and its screening of the sheet's gap isn't included.", "A stack has a gap if r²SCAN gives it over 0.3 eV at its one k-point. The others are averaged in, and the mean is unsound if they are the majority.", "By our own rule, a cell is partly crystallised if its cations' strongest Bragg peak is over half a perfect crystal's. Glassy ones have 0.15 to 0.4 of it, and some lie between.", "The hybrid's gaps of these glasses can miss those of real films by about 2 eV either way. Silica's is 9.9 eV against a measured 8.9 (Afanas'ev and Stesmans, 2000).", "The quick quench leaves defects in some films, such as molecules of water, or silicon with under four anions."], "this_stack": {"electron_barrier_ev": 1.364, "hole_barrier_ev": 3.905, "r2scan_gap_at_one_k_point_ev": 1.51}, "mean_of_all_stacks": {"electron_barrier_ev": 1.76, "hole_barrier_ev": 3.509, "percent_with_a_gap": 100.0}, "partly_crystallised": false, "strongest_bragg_peak_of_the_cations": 0.165, "closest_pair_across_without_hydrogen": {"atoms": "Te–O", "angstrom": 3.05}, "hydrogens_on_no_anion": 0, "oxygens_with_two_or_more_hydrogens": 0, "quench_ps": 14.1, "structure_from_learned_potential": {"lattice_angstrom": [[12.271, 0.0, 0.0], [-6.135, 10.627, 0.0], [0.0, 0.0, 26.841]], "sites_fractional": [["Mo", 0.1472, 0.6749, 0.0519], ["Te", 0.8119, 0.3384, 0.9859], ["Te", 0.8158, 0.3416, 0.1201], ["Mo", 0.3141, 0.0064, 0.0536], ["Te", 0.9789, 0.6738, 0.9855], ["Te", 0.9808, 0.6731, 0.1197], ["Mo", 0.1502, 0.1739, 0.0532], ["Te", 0.8123, 0.8392, 0.9865], ["Te", 0.8136, 0.8401, 0.1205], ["Mo", 0.3145, 0.5072, 0.053], ["Te", 0.9813, 0.1728, 0.9871], ["Te", 0.9815, 0.1753, 0.1176], ["Mo", 0.4787, 0.8385, 0.0548], ["Te", 0.1487, 0.5078, 0.9853], ["Te", 0.1471, 0.5093, 0.1182], ["Mo", 0.4804, 0.34, 0.0539], ["Te", 0.1473, 0.0056, 0.9865], ["Te", 0.1471, 0.0062, 0.1202], ["Mo", 0.6463, 0.6733, 0.054], ["Te", 0.315, 0.3401, 0.9861], ["Te", 0.314, 0.341, 0.1206], ["Mo", 0.8116, 0.005, 0.0535], ["Te", 0.4808, 0.6743, 0.9865], ["Te", 0.4794, 0.6719, 0.1215], ["Mo", 0.6468, 0.1735, 0.0543], ["Te", 0.3161, 0.8411, 0.9859], ["Te", 0.3113, 0.8385, 0.1205], ["Mo", 0.8138, 0.5067, 0.053], ["Te", 0.4807, 0.1734, 0.9868], ["Te", 0.4804, 0.1732, 0.1208], ["Mo", 0.9797, 0.8398, 0.0535], ["Te", 0.6459, 0.5065, 0.9867], ["Te", 0.648, 0.5066, 0.1202], ["Mo", 0.9811, 0.3427, 0.0522], ["Te", 0.6428, 0.0048, 0.9884], ["Te", 0.6472, 0.0065, 0.1211], ["O", 0.591, 0.6943, 0.5939], ["Hf", 0.9054, 0.5398, 0.5292], ["O", 0.5146, 0.3083, 0.5125], ["O", 0.2527, 0.4259, 0.5763], ["O", 0.2557, 0.649, 0.8363], ["O", 0.7051, 0.2517, 0.7699], ["O", 0.5406, 0.8944, 0.4706], ["O", 0.2027, 0.5442, 0.3795], ["O", 0.4006, 0.4328, 0.4835], ["Hf", 0.6708, 0.0496, 0.5062], ["O", 0.4434, 0.0362, 0.7195], ["O", 0.2922, 0.0066, 0.3961], ["O", 0.1166, 0.9114, 0.5455], ["Al", 0.1146, 0.5698, 0.8048], ["O", 0.0052, 0.3996, 0.5409], ["Hf", 0.229, 0.8218, 0.5541], ["Hf", 0.147, 0.6461, 0.4433], ["O", 0.0042, 0.9474, 0.4174], ["Al", 0.6073, 0.4514, 0.7117], ["Hf", 0.1102, 0.8639, 0.3856], ["Al", 0.7694, 0.052, 0.7573], ["O", 0.1285, 0.7563, 0.6147], ["Hf", 0.5019, 0.3539, 0.5951], ["Al", 0.8339, 0.8911, 0.6774], ["O", 0.7639, 0.2223, 0.4676], ["Al", 0.8383, 0.336, 0.3625], ["Al", 0.9217, 0.983, 0.4636], ["Al", 0.8639, 0.8949, 0.3746], ["Hf", 0.5223, 0.8048, 0.601], ["O", 0.8782, 0.8584, 0.6134], ["O", 0.7303, 0.7221, 0.6816], ["O", 0.5017, 0.8605, 0.3776], ["O", 0.7497, 0.4735, 0.4834], ["O", 0.5392, 0.8121, 0.8661], ["Hf", 0.5998, 0.524, 0.482], ["Al", 0.9563, 0.8464, 0.5587], ["O", 0.7802, 0.9122, 0.43], ["O", 0.4437, 0.15, 0.8176], ["O", 0.2973, 0.7456, 0.6836], ["O", 0.8038, 0.882, 0.8341], ["Al", 0.105, 0.3824, 0.3765], ["O", 0.4166, 0.6711, 0.3042], ["Hf", 0.7191, 0.6534, 0.6094], ["O", 0.514, 0.0916, 0.4394], ["Hf", 0.8034, 0.0791, 0.2946], ["O", 0.6402, 0.0231, 0.7192], ["Al", 0.3131, 0.492, 0.4524], ["O", 0.6846, 0.6608, 0.7902], ["O", 0.6894, 0.0388, 0.8132], ["O", 0.0983, 0.8736, 0.3148], ["O", 0.1118, 0.5301, 0.6259], ["Hf", 0.3974, 0.9142, 0.4197], ["Al", 0.9197, 0.9281, 0.7787], ["O", 0.8608, 0.7552, 0.3558], ["O", 0.3851, 0.24, 0.3283], ["O", 0.0739, 0.4136, 0.7827], ["O", 0.0108, 0.7058, 0.4318], ["O", 0.5099, 0.2072, 0.6238], ["Hf", 0.6159, 0.265, 0.4589], ["Hf", 0.192, 0.5424, 0.5597], ["O", 0.4277, 0.6128, 0.4141], ["O", 0.6937, 0.5782, 0.4147], ["O", 0.1876, 0.9408, 0.8072], ["O", 0.947, 0.4584, 0.6918], ["O", 0.2316, 0.5554, 0.4833], ["O", 0.839, 0.4426, 0.5881], ["O", 0.3628, 0.4296, 0.3478], ["Al", 0.4125, 0.7613, 0.8254], ["O", 0.2401, 0.0986, 0.7301], ["O", 0.2143, 0.2527, 0.2567], ["O", 0.4301, 0.8986, 0.7926], ["O", 0.5335, 0.9821, 0.6267], ["O", 0.7857, 0.215, 0.3201], ["Hf", 0.1851, 0.2769, 0.6185], ["Hf", 0.2723, 0.1238, 0.8096], ["O", 0.5437, 0.7914, 0.6753], ["O", 0.6134, 0.5151, 0.5573], ["O", 0.1814, 0.3506, 0.4281], ["O", 0.2559, 0.1675, 0.4578], ["O", 0.3453, 0.0101, 0.5667], ["Al", 0.3526, 0.5719, 0.3535], ["Al", 0.6883, 0.0614, 0.6568], ["Al", 0.1245, 0.9748, 0.692], ["O", 0.4847, 0.3104, 0.4134], ["O", 0.952, 0.313, 0.398], ["O", 0.4662, 0.7273, 0.7659], ["O", 0.6116, 0.6867, 0.4847], ["O", 0.3421, 0.7329, 0.5722], ["O", 0.9984, 0.148, 0.4583], ["O", 0.3114, 0.2284, 0.5615], ["O", 0.6722, 0.9411, 0.5625], ["Al", 0.334, 0.1663, 0.3916], ["O", 0.9371, 0.5114, 0.8091], ["Hf", 0.588, 0.7846, 0.4312], ["O", 0.7779, 0.911, 0.7424], ["O", 0.9452, 0.788, 0.7857], ["O", 0.981, 0.9592, 0.7077], ["Al", 0.4934, 0.3901, 0.3525], ["O", 0.7655, 0.553, 0.8707], ["Hf", 0.5984, 0.6975, 0.7359], ["Hf", 0.9267, 0.3649, 0.6232], ["O", 0.1869, 0.3127, 0.6949], ["Hf", 0.3914, 0.1435, 0.6869], ["O", 0.2748, 0.3003, 0.7789], ["Al", 0.5006, 0.0818, 0.5884], ["O", 0.0989, 0.6485, 0.5244], ["O", 0.8853, 0.0168, 0.3364], ["O", 0.8597, 0.1399, 0.5276], ["Al", 0.5461, 0.8094, 0.3219], ["Hf", 0.848, 0.5441, 0.4105], ["O", 0.8681, 0.6808, 0.555], ["Al", 0.1012, 0.8113, 0.7707], ["O", 0.1186, 0.3128, 0.3221], ["Al", 0.1008, 0.3057, 0.2577], ["O", 0.9013, 0.203, 0.7456], ["O", 0.1851, 0.1614, 0.3707], ["O", 0.9475, 0.1786, 0.2406], ["O", 0.1382, 0.4402, 0.2271], ["O", 0.0261, 0.0906, 0.7932], ["Al", 0.6919, 0.9321, 0.8576], ["O", 0.7432, 0.4891, 0.7442], ["O", 0.4772, 0.3013, 0.726], ["Al", 0.6985, 0.6476, 0.3545], ["O", 0.7904, 0.0283, 0.9051], ["O", 0.3678, 0.321, 0.6493], ["O", 0.496, 0.5122, 0.7207], ["O", 0.2302, 0.0449, 0.6417], ["O", 0.0012, 0.2391, 0.6153], ["O", 0.7964, 0.0026, 0.6486], ["O", 0.9597, 0.4852, 0.4584], ["Hf", 0.5497, 0.0929, 0.7864], ["Hf", 0.8116, 0.6043, 0.8012], ["Al", 0.3531, 0.3555, 0.7191], ["O", 0.7222, 0.3468, 0.3989], ["Hf", 0.1175, 0.6669, 0.6774], ["O", 0.2224, 0.7776, 0.3884], ["O", 0.6418, 0.9329, 0.2828], ["Al", 0.255, 0.2745, 0.323], ["Al", 0.3612, 0.2763, 0.4985], ["O", 0.2843, 0.8177, 0.4783], ["Al", 0.1391, 0.1876, 0.4283], ["O", 0.7668, 0.2149, 0.6398], ["Hf", 0.9453, 0.2928, 0.4765], ["O", 0.6172, 0.5103, 0.3225], ["Al", 0.2171, 0.0581, 0.5766], ["Hf", 0.4494, 0.8572, 0.7193], ["O", 0.0854, 0.0969, 0.589], ["O", 0.6473, 0.7618, 0.3576], ["Hf", 0.8984, 0.0547, 0.5833], ["O", 0.1081, 0.8295, 0.7049], ["O", 0.5974, 0.1393, 0.5373], ["O", 0.9166, 0.5006, 0.3536], ["O", 0.9074, 0.937, 0.5245], ["O", 0.1192, 0.6781, 0.7596], ["Hf", 0.0937, 0.2617, 0.7622], ["O", 0.6331, 0.4776, 0.6466], ["Hf", 0.8822, 0.3713, 0.7572], ["O", 0.2311, 0.1567, 0.8771], ["H", 0.9376, 0.1652, 0.2045], ["H", 0.2648, 0.2468, 0.2307], ["H", 0.0206, 0.8207, 0.2976], ["H", 0.2076, 0.5192, 0.2381], ["H", 0.7941, 0.5009, 0.8859], ["H", 0.7506, 0.7912, 0.8269], ["H", 0.876, 0.0545, 0.8963], ["H", 0.1511, 0.148, 0.8853]]}, "structure_after_r2scan": {"lattice_angstrom": [[12.271, 0.0, 0.0], [-6.135, 10.627, 0.0], [0.0, 0.0, 26.841]], "sites_fractional": [["Mo", 0.1119, 0.6991, 0.0555], ["Te", 0.7751, 0.3639, 0.9884], ["Te", 0.7762, 0.3645, 0.1236], ["Mo", 0.2751, 0.0282, 0.056], ["Te", 0.9421, 0.6982, 0.9898], ["Te", 0.9428, 0.6962, 0.1227], ["Mo", 0.1148, 0.1974, 0.0564], ["Te", 0.7747, 0.8609, 0.9898], ["Te", 0.7748, 0.863, 0.1247], ["Mo", 0.2727, 0.5272, 0.0564], ["Te", 0.9446, 0.1984, 0.9916], ["Te", 0.9432, 0.1988, 0.1195], ["Mo", 0.4417, 0.8649, 0.0568], ["Te", 0.1105, 0.5323, 0.988], ["Te", 0.1092, 0.5337, 0.123], ["Mo", 0.4441, 0.3651, 0.0557], ["Te", 0.1076, 0.0279, 0.9898], ["Te", 0.1108, 0.0301, 0.124], ["Mo", 0.6102, 0.6956, 0.0572], ["Te", 0.277, 0.3636, 0.9884], ["Te", 0.2791, 0.3636, 0.123], ["Mo", 0.7721, 0.0258, 0.0563], ["Te", 0.4421, 0.696, 0.9903], ["Te", 0.4406, 0.6954, 0.1231], ["Mo", 0.6118, 0.1968, 0.0563], ["Te", 0.2778, 0.8647, 0.9881], ["Te", 0.2755, 0.8636, 0.1237], ["Mo", 0.7739, 0.5287, 0.0561], ["Te", 0.4437, 0.1964, 0.9893], ["Te", 0.4432, 0.1967, 0.1223], ["Mo", 0.9413, 0.8645, 0.0574], ["Te", 0.6093, 0.5313, 0.9887], ["Te", 0.6093, 0.529, 0.1238], ["Mo", 0.9434, 0.3701, 0.0558], ["Te", 0.6083, 0.0285, 0.9891], ["Te", 0.6092, 0.03, 0.1239], ["O", 0.5941, 0.6861, 0.5928], ["Hf", 0.9103, 0.5318, 0.5312], ["O", 0.5155, 0.2923, 0.5161], ["O", 0.2563, 0.4197, 0.5761], ["O", 0.2593, 0.6423, 0.8342], ["O", 0.7099, 0.2433, 0.7673], ["O", 0.5326, 0.897, 0.4697], ["O", 0.2132, 0.5345, 0.3759], ["O", 0.4061, 0.4302, 0.4877], ["Hf", 0.6842, 0.0344, 0.5036], ["O", 0.4496, 0.0292, 0.7176], ["O", 0.2662, 0.9751, 0.3926], ["O", 0.1194, 0.9031, 0.5444], ["Al", 0.1179, 0.5614, 0.8035], ["O", 0.9986, 0.3917, 0.543], ["Hf", 0.2304, 0.8118, 0.5514], ["Hf", 0.1502, 0.633, 0.4389], ["O", 0.0105, 0.9886, 0.4248], ["Al", 0.6115, 0.4445, 0.7108], ["Hf", 0.0951, 0.8351, 0.376], ["Al", 0.7732, 0.0436, 0.7541], ["O", 0.1283, 0.7429, 0.6114], ["Hf", 0.506, 0.346, 0.5934], ["Al", 0.8364, 0.8788, 0.6774], ["O", 0.768, 0.2078, 0.4659], ["Al", 0.8536, 0.3326, 0.3605], ["Al", 0.9274, 0.0187, 0.4737], ["Al", 0.871, 0.9235, 0.3835], ["Hf", 0.5221, 0.7936, 0.5997], ["O", 0.8808, 0.8469, 0.6133], ["O", 0.7301, 0.7109, 0.6807], ["O", 0.5072, 0.8652, 0.377], ["O", 0.7521, 0.4532, 0.4861], ["O", 0.5454, 0.8041, 0.8624], ["Hf", 0.6108, 0.5203, 0.4806], ["Al", 0.9593, 0.8387, 0.5576], ["O", 0.7786, 0.9474, 0.4423], ["O", 0.4485, 0.1434, 0.8153], ["O", 0.3036, 0.7429, 0.6793], ["O", 0.8121, 0.8804, 0.8348], ["Al", 0.1214, 0.3713, 0.3734], ["O", 0.449, 0.6756, 0.3076], ["Hf", 0.722, 0.6444, 0.6083], ["O", 0.4769, 0.1102, 0.4258], ["Hf", 0.8272, 0.0878, 0.2906], ["O", 0.6446, 0.0157, 0.7157], ["Al", 0.3171, 0.4769, 0.4508], ["O", 0.6888, 0.6537, 0.7891], ["O", 0.694, 0.0311, 0.8098], ["O", 0.1074, 0.8432, 0.3049], ["O", 0.1174, 0.5204, 0.6253], ["Hf", 0.3883, 0.908, 0.4159], ["Al", 0.9237, 0.9186, 0.7785], ["O", 0.8992, 0.8, 0.3623], ["O", 0.4253, 0.249, 0.3437], ["O", 0.0778, 0.404, 0.7827], ["O", 0.0148, 0.6907, 0.4279], ["O", 0.5145, 0.1976, 0.6199], ["Hf", 0.6207, 0.256, 0.4612], ["Hf", 0.1929, 0.5322, 0.5581], ["O", 0.4315, 0.6118, 0.4158], ["O", 0.7491, 0.6192, 0.4263], ["O", 0.1929, 0.9336, 0.802], ["O", 0.9497, 0.4455, 0.6914], ["O", 0.2153, 0.5216, 0.48], ["O", 0.8465, 0.4452, 0.5924], ["O", 0.3956, 0.4371, 0.3458], ["Al", 0.4166, 0.7536, 0.8235], ["O", 0.246, 0.0937, 0.7264], ["O", 0.258, 0.251, 0.26], ["O", 0.4343, 0.8913, 0.7908], ["O", 0.5346, 0.974, 0.6223], ["O", 0.8101, 0.2255, 0.3131], ["Hf", 0.1916, 0.2703, 0.618], ["Hf", 0.2759, 0.1163, 0.8072], ["O", 0.5479, 0.7864, 0.6728], ["O", 0.6185, 0.5076, 0.5559], ["O", 0.212, 0.339, 0.417], ["O", 0.2791, 0.1659, 0.4535], ["O", 0.3492, 0.0014, 0.5616], ["Al", 0.3684, 0.5695, 0.3529], ["Al", 0.6887, 0.0488, 0.6528], ["Al", 0.1298, 0.9666, 0.6897], ["O", 0.5462, 0.3776, 0.4258], ["O", 0.9689, 0.3108, 0.3968], ["O", 0.467, 0.7184, 0.7632], ["O", 0.6125, 0.6841, 0.4831], ["O", 0.342, 0.7203, 0.5686], ["O", 0.037, 0.1815, 0.4655], ["O", 0.3093, 0.2193, 0.5605], ["O", 0.6755, 0.9324, 0.5628], ["Al", 0.3465, 0.1402, 0.3948], ["O", 0.9429, 0.5055, 0.8074], ["Hf", 0.5869, 0.7855, 0.4344], ["O", 0.7813, 0.9009, 0.7417], ["O", 0.9488, 0.7779, 0.7851], ["O", 0.9847, 0.9469, 0.7065], ["Al", 0.5262, 0.408, 0.361], ["O", 0.765, 0.5456, 0.8695], ["Hf", 0.6016, 0.6886, 0.7362], ["Hf", 0.9301, 0.3569, 0.6232], ["O", 0.1918, 0.3063, 0.694], ["Hf", 0.3982, 0.1358, 0.6843], ["O", 0.2803, 0.2912, 0.7773], ["Al", 0.5056, 0.0747, 0.5823], ["O", 0.1023, 0.6382, 0.5219], ["O", 0.8981, 0.0433, 0.3436], ["O", 0.8725, 0.1253, 0.5248], ["Al", 0.5661, 0.8208, 0.3242], ["Hf", 0.8477, 0.5228, 0.4132], ["O", 0.8713, 0.6732, 0.5529], ["Al", 0.1035, 0.8003, 0.7681], ["O", 0.1476, 0.3097, 0.3194], ["Al", 0.1358, 0.2927, 0.2551], ["O", 0.9068, 0.1944, 0.7431], ["O", 0.2021, 0.1442, 0.3661], ["O", 0.9815, 0.1651, 0.2397], ["O", 0.1604, 0.4184, 0.2206], ["O", 0.033, 0.0814, 0.7902], ["Al", 0.6962, 0.9285, 0.8566], ["O", 0.7475, 0.4827, 0.743], ["O", 0.4826, 0.293, 0.7239], ["Al", 0.7403, 0.6755, 0.3658], ["O", 0.7764, 0.0304, 0.905], ["O", 0.3708, 0.3096, 0.6482], ["O", 0.499, 0.5036, 0.7196], ["O", 0.2392, 0.0293, 0.6397], ["O", 0.0078, 0.2332, 0.6145], ["O", 0.8002, 0.9924, 0.6493], ["O", 0.9617, 0.4733, 0.4588], ["Hf", 0.5538, 0.0853, 0.7851], ["Hf", 0.8137, 0.594, 0.8012], ["Al", 0.3573, 0.3455, 0.7177], ["O", 0.7316, 0.3294, 0.3989], ["Hf", 0.1232, 0.6589, 0.6752], ["O", 0.2259, 0.7616, 0.3836], ["O", 0.6655, 0.9384, 0.2844], ["Al", 0.2872, 0.2753, 0.3275], ["Al", 0.3676, 0.2727, 0.4985], ["O", 0.2829, 0.8037, 0.4742], ["Al", 0.144, 0.163, 0.4234], ["O", 0.7696, 0.1993, 0.6313], ["Hf", 0.9528, 0.2938, 0.4757], ["O", 0.6627, 0.5323, 0.3372], ["Al", 0.2225, 0.0487, 0.5755], ["Hf", 0.4535, 0.8507, 0.7176], ["O", 0.0904, 0.0857, 0.5935], ["O", 0.6813, 0.7864, 0.3676], ["Hf", 0.907, 0.0488, 0.5863], ["O", 0.1095, 0.8186, 0.7021], ["O", 0.5957, 0.1226, 0.528], ["O", 0.9264, 0.4973, 0.3547], ["O", 0.9157, 0.9366, 0.5269], ["O", 0.1249, 0.6685, 0.7565], ["Hf", 0.0994, 0.2536, 0.7618], ["O", 0.6345, 0.4686, 0.6454], ["Hf", 0.8875, 0.3618, 0.7571], ["O", 0.2309, 0.144, 0.8735], ["H", 0.9631, 0.1695, 0.204], ["H", 0.3017, 0.2322, 0.2348], ["H", 0.0408, 0.8158, 0.2809], ["H", 0.2322, 0.5011, 0.2243], ["H", 0.765, 0.4839, 0.8915], ["H", 0.7593, 0.7886, 0.8316], ["H", 0.8663, 0.0735, 0.9013], ["H", 0.1542, 0.1053, 0.8923]]}, "definitions": "The barrier for holes is the channel's valence edge less the insulator's, and that for electrons is the insulator's conduction edge less the channel's. By our own rule, the glass's valence edge passes over one filled level for every 20 anions, which in oxides usually puts it 0.2 to 0.7 eV under the highest, and with nitrogen can put it further. Its conduction edge passes over up to as many empty levels that are spread over fewer than ten atoms.", "run_times": ["r²SCAN and HSE06 on the channel in our DFT code, 2 runs (3 to 12 atoms): 17 to 235 s each on 16 vCPUs (AMD EPYC, Intel Xeon).", "melt, quench and vibrations of the glass with PET-MAD, 6 runs (110 atoms): 1,183 to 3,055 s each on 4 vCPUs (AMD EPYC, Intel Xeon).", "r²SCAN relaxation of the glass in our DFT code, 6 runs (110 atoms): 103 to 421 s each on 16 vCPUs (AMD EPYC, Intel Xeon).", "levels of the glass in our DFT code, once with HSE06 and twice with dielectric-dependent PBE0, 6 runs (110 atoms): 289 to 497 s each on 16 vCPUs (AMD EPYC).", "melt and quench of the film with PET-MAD, 16 runs (166 atoms): 999 to 2,696 s each on 4 vCPUs (AMD EPYC, Intel Xeon).", "relaxation of the sheet on the film with PET-MAD and D3, 16 runs (202 atoms): 389 to 1,817 s each on 4 vCPUs (AMD EPYC, Intel Xeon).", "r²SCAN+rVV10 relaxation of the stack in our DFT code, 16 runs (202 atoms): 135 to 577 s each on 16 vCPUs (AMD EPYC, Intel Xeon)."]}